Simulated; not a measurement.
{"formula": "BaAl(BO3)F2", "space_group": "P6_3/m", "property": "lattice thermal conductivity", "of": {"temperature_K": 600}, "method": {"name": "the phonons' Boltzmann equation with three-phonon, four-phonon and isotope scattering, and wave-like tunnelling between branches, on forces from r²SCAN", "program": "The DFT code, phono3py 4.13 and FourPhonon 1.3, with our own scripts for the force constants", "known_error": "In our test of r²SCAN near 300 K on 7 crystals with such strongly damped phonons, it was typically a factor of 1.4 from the measured value, and mostly too low."}, "notes": ["The crystal is taken as perfectly ordered, and any mixing of its elements on one kind of site, as in a solid solution, would usually lower the conductivity, and greatly if their masses differ widely.", "The conductivity is a mean over directions, for the perfect lattice as it is at 0 K, whether or not that survives to this temperature.", "The force constants were fitted to the forces in 84 randomly displaced supercells, with Born charges found by perturbation theory with r²SCAN.", "The strongest bonds set the cubic forces' share, which says little of a loosely held atom.", "The carriers' medians are weighted by the heat that each mode carries, and that of the free path needn't be the product of the other two. These medians follow whichever modes still carry the heat, so more scattering can raise them.", "Branches are counted from the lowest at each wavevector.", "The phonons' mesh has 405 wavevectors, and a listed mode's share of the heat is that of all its equivalent wavevectors together. The modes nearest Γ also stand for the longer waves that the mesh misses, so their shares, and those of the lowest frequencies, depend on the mesh. The four-phonon rates are sampled at random, so the lifetime and share of a mode that is scattered mostly that way can be far off.", "Tunnelling between branches is in the conductivity, and is left out of the shares of the heat and of the medians.", "Wavevectors q are in the reciprocal axes of the conventional cell.", "The remaining notes are on the crystal's structure and ground state.", "The gap in r²SCAN is typically 20 to 30% too narrow, by our tests."], "caution": "Some of these results are doubtful; see the notes after them.", "structure": {"cell": {"a": 4.887, "c": 9.372}, "sites": [["Ba", "2b", 0, 0, 0], ["Al", "2c", "1/3", "2/3", 0.25], ["B", "2d", "2/3", "1/3", 0.25], ["O", "6h", 0.3829, 0.0555, 0.25], ["F", "4f", "1/3", "2/3", 0.0538]], "relaxed_in": "r²SCAN", "starting_structure": "a calculated one from the Materials Project"}, "values": {"conductivity_W_per_m_K": 1.6, "conductivity_by_axis_W_per_m_K": {"a": 1.8, "b": 1.8, "c": 1.3}, "isotopically_pure_conductivity_W_per_m_K": 1.6, "conductivity_in_100_nm_grains_W_per_m_K": 1.5, "conductivity_by_axis_within_one_100_nm_grain_W_per_m_K": {"a": 1.7, "b": 1.7, "c": 1.1}, "frequency_below_which_heat_is_carried_in_100_nm_grains_cm-1": {"50%": 79, "90%": 465}, "percent_of_heat_by_the_lowest_three_branches_in_100_nm_grains": 47, "lattice_thermal_diffusivity_mm2_per_s": 0.54, "isochoric_heat_capacity_MJ_per_m3_K": 3.0, "heat_carriers": {"median_free_path_nm": 5.0, "median_speed_km_per_s": 2.5, "median_lifetime_ps": 2.2, "percent_of_heat_capacity_that_carries_half_the_heat": 1.3}, "frequency_below_which_heat_is_carried_cm-1": {"50%": 76, "90%": 464}, "percent_of_heat_by_frequency_cm-1": {"0 to 100": 65, "100 to 200": 8, "200 to 300": 3, "300 to 400": 11, "400 to 500": 7, "500 to 600": 3, "over 600": 4}, "percent_of_heat_by_branch": {"1": 18, "2": 17, "3": 16, "4": 2, "5": 11, "6": 4, "7 to 48": 32}, "modes_that_carry_the_most_heat": [{"branch": 3, "at": "q = (1/9, 0, 1/5)", "equivalent_wavevectors": 12, "frequency_cm-1": 60, "speed_km_per_s": 4.8, "lifetime_ps": 3.1, "percent_of_heat": 5.6}, {"branch": 1, "at": "q = (1/9, 0, 1/5)", "equivalent_wavevectors": 12, "frequency_cm-1": 33, "speed_km_per_s": 2.7, "lifetime_ps": 8.8, "percent_of_heat": 5.0}, {"branch": 3, "at": "q = (1/9, 0, 0)", "equivalent_wavevectors": 6, "frequency_cm-1": 51, "speed_km_per_s": 5.3, "lifetime_ps": 3.4, "percent_of_heat": 4.5}, {"branch": 2, "at": "q = (1/9, 0, 0)", "equivalent_wavevectors": 6, "frequency_cm-1": 28, "speed_km_per_s": 3.1, "lifetime_ps": 8.5, "percent_of_heat": 3.9}, {"branch": 3, "at": "q = (0, 0, 1/5)", "equivalent_wavevectors": 2, "frequency_cm-1": 33, "speed_km_per_s": 4.5, "lifetime_ps": 13, "percent_of_heat": 3.6}, {"branch": 2, "at": "q = (1/9, 0, 1/5)", "equivalent_wavevectors": 12, "frequency_cm-1": 35, "speed_km_per_s": 2.9, "lifetime_ps": 5.2, "percent_of_heat": 3.5}, {"branch": 1, "at": "q = (1/9, 0, 0)", "equivalent_wavevectors": 6, "frequency_cm-1": 27, "speed_km_per_s": 3.0, "lifetime_ps": 8.0, "percent_of_heat": 3.5}, {"branch": 5, "at": "q = (1/9, 0, 2/5)", "equivalent_wavevectors": 12, "frequency_cm-1": 79, "speed_km_per_s": 3.9, "lifetime_ps": 2.9, "percent_of_heat": 2.7}], "heat_capacity_weighted_anharmonic_linewidth_percent_of_frequency": 5.4, "that_linewidth_without_four_phonon_scattering_percent": 2.9, "cubic_forces_at_classical_thermal_displacements_percent_of_harmonic": 20, "four_phonon_percent_of_heat_carrying_phonons_scattering": 19, "tunnelling_percent_of_conductivity": 23}, "ground_state": {"method": "r²SCAN", "program": "dft", "energy_above_hull_meV_per_atom": 0, "magnetic_order": "none"}, "notes_on_the_results": {"notes": ["The conductivity would be 27% higher without four-phonon scattering, and unchanged in the relaxation-time approximation.", "Our own correction for the longest sound waves, which phono3py's mesh samples poorly, gives 10% of the conductivity.", "The grains' walls are taken to scatter every phonon. The conductivity in grains includes 0.37 W/(m K) of tunnelling, which was calculated again with the walls' scattering added to the modes' widths. The values by axis within one grain include tunnelling.", "Tunnelling isn't calculated again for the mean values without four-phonon scattering and with one isotope of each element, but is held at 0.37 W/(m K).", "By the fitted force constants, the lowest optical mode at Γ is 78 cm⁻¹, moving the atoms mostly perpendicular to c, with 95% of its kinetic energy on Ba; and the lowest mode of the waves that double the cell, at A, is 52 cm⁻¹, moving the atoms mostly perpendicular to c, with 65% of its kinetic energy on Ba, 14% on O and 11% on F. A mode can be low because its atoms are heavy, so these shares needn't show which atom is held most loosely.", "At 600 K its phonons are strongly damped. Heat then also shifts their frequencies, which is left out, and can change the value by a third or more.", "A separate calculation of its harmonic spectrum, by frozen waves, found no imaginary mode at its own wavevectors."]}, "run_times": {"this_property": ["Drawing of randomly displaced supercells: 2 s on 4 vCPUs (Intel Xeon).", "r²SCAN single point, 72 runs: from 6 s (64 atoms, 6 k-points) to 19 s (80 atoms, 2×2×2 k-mesh) on 16 vCPUs (AMD EPYC), summing to 13 min.", "r²SCAN single point, 16 runs (48 atoms): from 21 s (6 k-points) to 27 s (2×2×2 k-mesh) on 4 vCPUs (AMD EPYC), summing to 6.3 min.", "r²SCAN DFPT permittivity and Born charges with their ground state (16 atoms, 75 k-points, further k-points of its own for the field's response): 10 s on 16 vCPUs (AMD EPYC).", "phono3py and FourPhonon, phonon Boltzmann transport with three-phonon scattering and randomly sampled four-phonon processes, after a fit of force constants to given forces (16 atoms, 405 three-phonon q-points): 2.8 min on 16 vCPUs (AMD EPYC).", "Together these used 4.8 vCPU-hours."]}}